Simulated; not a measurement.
{"formula": "Ni3RhAl4", "space_group": "P4/mmm", "property": "shifts of the vibrations at Γ with pressure", "method": {"name": "harmonic modes at Γ, from force constants by perturbation theory in r²SCAN, in cells with 2% less and more volume, with the shape and atoms relaxed", "program": "The DFT code, with our own scripts for the modes and their slopes", "known_error": "In our only test on a metal, Sb, the slope was nearly twice the measured one, while in 14 insulators without moments, half of 62 measured slopes, all under 10 cm⁻¹ per GPa, were met within 0.4."}, "notes": ["A Grüneisen parameter is −d ln ν/d ln V, and a slope is that times the frequency over the bulk modulus, both at zero pressure and 0 K.", "In our tests, two codes' Grüneisen parameters differed by up to 0.15 for lines above 170 cm⁻¹, and mostly by up to 0.4 for those from 90 to 150, and none under 90 was compared. For a line near 90 cm⁻¹ that pressure softens fast, they were −5.9 and −4.4.", "In our tests on 20 non-magnetic metals in r²SCAN, 1.5 times the k-points along each axis changed the highest line's Grüneisen parameter by 3% or less in 18, and by 10 and 14% in the other two.", "The k-points can move a metal's low modes far: in our tests a denser mesh raised one by half in one metal, and made a large imaginary one real in another."], "caution": "Some of these results are doubtful; see the notes after them.", "values": {"highest_mode_slope_cm-1_per_GPa": 3.3, "highest_mode_gruneisen_parameter": 1.54, "least_gruneisen_parameter_of_modes_from_50_cm-1": 1.54, "modes": [{"frequency_cm-1": 111, "symmetry": "Eu", "allowed_in": "infrared", "gruneisen_parameter": 1.7, "slope_cm-1_per_GPa": 1.0, "kinetic_energy_and_motion": "Rh 46%, Ni 36%, Al 18%"}, {"frequency_cm-1": 124, "symmetry": "Eg", "allowed_in": "Raman", "gruneisen_parameter": 1.7, "slope_cm-1_per_GPa": 1.1, "kinetic_energy_and_motion": "Ni 79%, Al 21%"}, {"frequency_cm-1": 132, "symmetry": "A2u", "allowed_in": "infrared", "gruneisen_parameter": 2.2, "slope_cm-1_per_GPa": 1.6, "kinetic_energy_and_motion": "Ni 49%, Rh 43%"}, {"frequency_cm-1": 156, "symmetry": "A1g", "allowed_in": "Raman", "gruneisen_parameter": 2.1, "slope_cm-1_per_GPa": 1.8, "kinetic_energy_and_motion": "Ni 91%"}, {"frequency_cm-1": 166, "symmetry": "Eu", "allowed_in": "infrared", "gruneisen_parameter": 2.1, "slope_cm-1_per_GPa": 1.9, "kinetic_energy_and_motion": "Ni 82%, Rh 16%"}, {"frequency_cm-1": 214, "symmetry": "A2u", "allowed_in": "infrared", "gruneisen_parameter": 1.99, "slope_cm-1_per_GPa": 2.3, "kinetic_energy_and_motion": "Ni 78%, Rh 22%"}, {"frequency_cm-1": 274, "symmetry": "Eg", "allowed_in": "Raman", "gruneisen_parameter": 1.73, "slope_cm-1_per_GPa": 2.5, "kinetic_energy_and_motion": "Al 97%"}, {"frequency_cm-1": 287, "symmetry": "Eu", "allowed_in": "infrared", "gruneisen_parameter": 1.9, "slope_cm-1_per_GPa": 3.0, "kinetic_energy_and_motion": "Al 81%"}, {"frequency_cm-1": 295, "symmetry": "Eg", "allowed_in": "Raman", "gruneisen_parameter": 1.85, "slope_cm-1_per_GPa": 3.0, "kinetic_energy_and_motion": "Al 82%, Ni 18%"}, {"frequency_cm-1": 302, "symmetry": "A2u", "allowed_in": "infrared", "gruneisen_parameter": 1.98, "slope_cm-1_per_GPa": 3.2, "kinetic_energy_and_motion": "Al 71%, Ni 25%"}, {"frequency_cm-1": 302, "symmetry": "Eu", "allowed_in": "infrared", "gruneisen_parameter": 1.98, "slope_cm-1_per_GPa": 3.2, "kinetic_energy_and_motion": "Al 72%, Ni 22%"}, {"frequency_cm-1": 338, "symmetry": "A2u", "allowed_in": "infrared", "gruneisen_parameter": 1.86, "slope_cm-1_per_GPa": 3.4, "kinetic_energy_and_motion": "Al 93%"}, {"frequency_cm-1": 345, "symmetry": "A1g", "allowed_in": "Raman", "gruneisen_parameter": 1.7, "slope_cm-1_per_GPa": 3.2, "kinetic_energy_and_motion": "Al 91%"}, {"frequency_cm-1": 402, "symmetry": "A1g", "allowed_in": "Raman", "gruneisen_parameter": 1.54, "slope_cm-1_per_GPa": 3.3, "kinetic_energy_and_motion": "Al 100%"}], "bulk_modulus_GPa": 185, "percent_change_of_axes_for_1_percent_of_volume": {"a": 0.33, "c": 0.33}}, "structure": {"cell": {"a": 2.901, "c": 11.532}, "sites": [["Ni", "1a", 0, 0, 0], ["Ni", "2g", 0, 0, 0.2456], ["Rh", "1b", 0, 0, 0.5], ["Al", "2h", 0.5, 0.5, 0.1223], ["Al", "2h", 0.5, 0.5, 0.3668]], "relaxed_in": "r²SCAN", "starting_structure": "a calculated one from the Alexandria database"}, "ground_state": {"method": "r²SCAN", "program": "dft", "energy_above_hull_meV_per_atom": 12, "magnetic_order": "none"}, "notes_on_the_results": {"notes": ["If it's really a metal, free electrons largely hide the infrared lines.", "A separate calculation of its harmonic spectrum, by frozen waves, found no imaginary mode at its own wavevectors."]}, "run_times": {"this_property": ["r²SCAN relaxation in a fixed cell, 7 runs (8 atoms, 864 k-points): from 8 s to 30 s (both of those: 3 steps) on 16 vCPUs (Intel Xeon), summing to 94 s.", "r²SCAN DFPT Γ-point phonons with their ground state, 3 runs (8 atoms, 864 k-points): 6.4 to 7.5 min each on 16 vCPUs (Intel Xeon), summing to 21 min.", "Together these used 6.1 vCPU-hours."]}}